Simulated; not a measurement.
{"film": "organosilicate glass (SiCOH) with two methyl groups to three Si", "guest": "Nb", "method": "Plane-wave PAW DFT in our DFT code, at Γ, in fixed periodic cells with one added atom of the guest. Many starts were proposed by a learned potential, and r²SCAN found every structure here, with a cutoff of 330 eV, coarse grids and a held total spin. Energies are single points at those structures, with a free spin and the program's search for lower electronic states, in r²SCAN, r²SCAN+rVV10 and PBEsol at 570 eV, and in HSE06 and DD-PBE0 at 510 eV. (The cutoffs are smooth, and the program's warnings quote their upper ends, 10% higher.) Another method may prefer another site, spin or path than r²SCAN's. DD-PBE0 is PBE0 with 1/ε∞ of exact exchange, here 0.48. A full shell with a wide gap was tested for a magnetic state only in r²SCAN. There is no spin–orbit coupling, and no thermal or zero-point term. A cell's highest filled and lowest empty Kohn–Sham levels are given where they lie at the guest, shifted for its images, which can put them outside the gap.", "cells": "The film is modelled by 5 periodic cells, with no surface, which were chosen from 12 for a low energy and a wide gap. Each was built from chosen groups, with no dangling bond, by Wooten, Winer and Weaire's bond switching on our own rough springs, at a chosen 1.45 g/cm³, so its chemistry is assumed, and a deposited film has more defects. The learned potential PET-MAD-S 1.6 then relaxed each, with or without a brief anneal, and kept whichever of 50 or more local disturbances lowered it, and r²SCAN+rVV10 relaxed it to zero stress. This record uses 4 of them.", "check_against_measurements": "We found no measured energy of solution or charge level to check these against. Ten ions' bonds in silica, two silicate glasses and As₂Se₃ were a mean of 3.7% from those in X-ray absorption, and mostly too long, which missed our mark of 3%. The measured ions have compensating charges nearby, which these lack, and six are in a glass of another composition.", "known_errors": "Cells scatter by a median 0.14 eV, and in 10 trials another seed's first search moved the stablest energy by a mean of 0.15 eV (each about 6% of a typical one), and at worst by 0.65 eV. In cells four times as large, 9 energies at charge +1 moved by a mean of 0.02 eV (about 1%), 16 at +2 by 0.10 eV (2%), and 10 at higher charges by 0.25 eV (5%), and at worst by 0.53 eV. About a tenth of charged sites have a potential that is centred away from the guest, and can be further off. VASP's r²SCAN, at the same structures, differed from 21 energies of solution by a mean of 0.04 eV (1.5%). A search twice as hard found a site over 0.1 eV lower for 16 of 81 charges, and ended that much higher for 3. Real films have rarer and deeper sites, and other defects, than a few small cells do, and their density may differ.", "film_alone": {"atoms_in_a_cell": {"Si": 27, "C": 18, "O": 45, "H": 54}, "density_g_per_cm3": 1.6, "r²SCAN_permittivity_at_Γ_as_a_median_of_three_cells": {"static": 3.08, "optical": 2.09}, "gap_at_Γ_eV": {"r²SCAN": 6.3, "r²SCAN+rVV10": 6.16, "PBEsol": 5.66, "HSE06": 7.13, "DD-PBE0": 9.95}}, "definitions": "An energy of solution is that of moving one atom from its own crystal (bcc Nb, relaxed in each semilocal method on a dense mesh), or from the vacuum, to the lowest site found in a cell. Any electrons go to or from the middle of that method's gap. A real contact sets another Fermi level, and each eV higher adds the charge × 1 eV, so a negative energy needn't mean that the metal dissolves. A charge is the whole cell's, and needn't be the guest's oxidation state. Its images are corrected by Kumagai and Oba's scheme. Charges from 0 to +2 were tried. A learned potential relaxed over 100 starts in a cell, in its voids and its bonds, and at each charge r²SCAN relaxed the lowest few and some others. The guest replaces no atom, so a slow reaction with the film could end lower. A charge has values only if r²SCAN leaves no loose electron, hole or spin in the film in at least half of the cells, though the film's own bonds may take up or give a pair of electrons. A level under 0 or over the gap lies in a band. Two of the film's atoms count as bonded up to 0.33 Å over their covalent radii's sum, unless both are Si, Ge, B or P and they share two or more N, O or C neighbours. A bond is listed as broken or made only if their distance also changes by over 0.5 Å, and a metal's contacts with metals, Si or Ge aren't listed.", "stablest_charge_at_mid-gap": {"r²SCAN": "+1", "r²SCAN+rVV10": "+1", "PBEsol": "+1", "HSE06": "+1", "DD-PBE0": "+1"}, "its_mean_energy_of_solution_eV": {"from_its_crystal": {"r²SCAN": 3.5, "r²SCAN+rVV10": 3.4, "PBEsol": 4.14}, "from_the_free_atom": {"r²SCAN": -2.92, "r²SCAN+rVV10": -3.36, "PBEsol": -3.57, "HSE06": -2.87, "DD-PBE0": -3.08}}, "references'_moments_μB": {"the_free_atom": 5.0}, "mean_charge_levels_over_the_valence_edge_eV": {"r²SCAN": {"+2/+1": 2.14, "+1/0": 3.77}, "r²SCAN+rVV10": {"+2/+1": 2.16, "+1/0": 3.79}, "PBEsol": {"+2/+1": 1.77, "+1/0": 3.3}, "HSE06": {"+2/+1": 2.94, "+1/0": 4.49}, "DD-PBE0": {"+2/+1": 4.89, "+1/0": 6.51}}, "methods_agree_on": {"the_stablest_charge": true, "the_sign_from_its_crystal": true, "the_sign_from_the_free_atom": true}, "by_charge": {"0": {"mean_from_its_crystal_eV": {"r²SCAN": 4.12, "r²SCAN+rVV10": 4.11, "PBEsol": 4.61}, "mean_from_the_free_atom_eV": {"r²SCAN": -2.3, "r²SCAN+rVV10": -2.65, "PBEsol": -3.09, "HSE06": -1.94, "DD-PBE0": -1.54}, "r²SCAN_lowest_sites": {"cell 1": {"from_its_crystal_eV": 4.29, "film's_bonds_changed": {"broken": {"C–H": 1}}, "neighbours_Å": "H 1.82, O 2.25, C 2.33, O 2.40, O 2.54, O 2.63", "guest's_Bader_charge_e": 1.25, "cell's_moment_μB": 3.0, "guest's_Hirshfeld_moment_μB": 2.46, "highest_filled_level": {"over_the_film's_valence_edge_eV": 4.72, "share_on_the_guest": 0.7}, "atoms_within_3.6_Å_of_the_guest_xyz": "H -0.54 -1.40 1.04; O -0.32 1.35 1.77; C -2.03 1.10 -0.27; O 1.35 -0.87 -1.79; O 2.28 -0.96 0.57; O 0.95 1.70 -1.76; H -2.88 0.42 -0.35; Si -1.88 1.83 1.36; H -2.08 1.81 -1.10; Si 2.35 -1.79 -0.83; Si 1.32 0.45 -2.78; Si 0.71 1.20 3.03; O 2.18 0.81 2.47; H 0.68 -3.49 -0.31"}, "cell 2": {"from_its_crystal_eV": 3.92, "film's_bonds_changed": {"broken": {"Si–O": 1, "C–H": 1}}, "neighbours_Å": "H 1.77, O 1.86, C 2.14, Si 2.61", "guest's_Bader_charge_e": 1.74, "cell's_moment_μB": 1.0, "guest's_Hirshfeld_moment_μB": 0.85, "highest_filled_level": {"over_the_film's_valence_edge_eV": 2.68, "share_on_the_guest": 0.69}, "lowest_empty_level": {"over_the_film's_valence_edge_eV": 4.39, "share_on_the_guest": 0.66}, "atoms_within_3.6_Å_of_the_guest_xyz": "H -0.47 -1.62 0.53; O 0.85 0.23 -1.64; C 0.43 1.32 1.62; Si -2.54 -0.14 -0.59; H -0.39 1.20 2.34; H 1.36 0.97 2.10; H 1.81 -1.88 1.47; Si 0.82 -0.67 -3.02; Si 0.54 3.07 1.09; O -0.29 -1.84 -2.80; H 2.77 -1.96 -0.02; H -2.04 -1.37 2.34; H -3.03 0.54 1.78; O -0.90 3.43 0.42"}, "cell 3": {"from_its_crystal_eV": 4.44, "film's_bonds_changed": {"broken": {"C–H": 2}}, "neighbours_Å": "H 1.77, H 1.77, C 1.90, H 2.02, O 2.35, O 2.53", "guest's_Bader_charge_e": 1.69, "cell's_moment_μB": 1.0, "guest's_Hirshfeld_moment_μB": 0.94, "highest_filled_level": {"over_the_film's_valence_edge_eV": 3.71, "share_on_the_guest": 0.68}, "lowest_empty_level": {"over_the_film's_valence_edge_eV": 5.93, "share_on_the_guest": 0.4}, "atoms_within_3.6_Å_of_the_guest_xyz": "H -1.42 -0.47 -0.96; H 0.00 1.73 -0.40; C -0.87 -0.08 1.68; H -1.16 0.97 1.35; O 1.15 -1.46 -1.45; O 2.49 0.37 -0.29; Si 2.66 -0.81 -1.43; H -0.38 -0.56 -3.29; O 0.39 -3.44 -0.04; Si 0.60 -3.05 -1.59"}, "cell 4": {"from_its_crystal_eV": 3.82, "film's_bonds_changed": {"broken": {"Si–O": 2}}, "neighbours_Å": "O 1.88, O 1.89, Si 2.59, Si 2.61", "guest's_Bader_charge_e": 1.68, "cell's_moment_μB": 1.0, "guest's_Hirshfeld_moment_μB": 0.83, "highest_filled_level": {"over_the_film's_valence_edge_eV": 2.41, "share_on_the_guest": 0.74}, "lowest_empty_level": {"over_the_film's_valence_edge_eV": 4.49, "share_on_the_guest": 0.67}, "atoms_within_3.6_Å_of_the_guest_xyz": "O -0.17 1.78 0.59; O -0.84 -1.42 -0.91; Si 2.19 -0.29 -1.36; Si 0.35 -0.45 2.55; Si -2.09 -1.68 -1.96; O -3.08 -0.58 1.14; O -1.22 -0.45 3.07; H 2.95 -0.02 1.59; Si -0.48 3.14 1.44; O 1.88 -0.20 -2.96; O 3.30 0.85 -1.02; O 2.95 -1.72 -1.08"}}}, "+1": {"mean_from_its_crystal_eV": {"r²SCAN": 3.5, "r²SCAN+rVV10": 3.4, "PBEsol": 4.14}, "mean_from_the_free_atom_eV": {"r²SCAN": -2.92, "r²SCAN+rVV10": -3.36, "PBEsol": -3.57, "HSE06": -2.87, "DD-PBE0": -3.08}, "r²SCAN_lowest_sites": {"cell 1": {"from_its_crystal_eV": 3.43, "charge_correction_in_that_eV": 0.49, "film's_bonds_changed": {"broken": {"C–H": 1}}, "neighbours_Å": "H 1.75, C 2.18, O 2.27, O 2.31, O 2.46, O 2.46", "guest's_Bader_charge_e": 1.73, "cell's_moment_μB": 2.0, "guest's_Hirshfeld_moment_μB": 1.67, "highest_filled_level": {"over_the_film's_valence_edge_eV": 2.31, "share_on_the_guest": 0.71}, "lowest_empty_level": {"over_the_film's_valence_edge_eV": 4.33, "share_on_the_guest": 0.67}, "atoms_within_3.6_Å_of_the_guest_xyz": "H -1.29 -0.08 -1.18; C 1.20 1.20 -1.36; O -0.60 0.42 2.15; O 1.00 -2.00 -0.57; O -0.85 2.30 -0.01; O -1.21 -2.05 0.64; H 1.03 0.68 -2.31; H 2.27 1.34 -1.21; O 1.87 -0.06 2.26; Si 0.23 2.70 -1.22; Si -0.20 -3.09 -0.13; Si 0.66 0.39 3.26; Si -2.23 0.53 2.50"}, "cell 2": {"from_its_crystal_eV": 3.56, "charge_correction_in_that_eV": 0.48, "film's_bonds_changed": {"broken": {"C–H": 1}}, "neighbours_Å": "H 1.76, C 2.26, O 2.29, H 2.33, O 2.37, O 2.42, O 2.46", "guest's_Bader_charge_e": 1.71, "cell's_moment_μB": 2.0, "guest's_Hirshfeld_moment_μB": 1.68, "highest_filled_level": {"over_the_film's_valence_edge_eV": 2.2, "share_on_the_guest": 0.69}, "lowest_empty_level": {"over_the_film's_valence_edge_eV": 4.39, "share_on_the_guest": 0.55}, "atoms_within_3.6_Å_of_the_guest_xyz": "H -0.21 1.49 -0.92; C 0.93 -1.96 -0.65; O -1.57 -0.56 -1.56; H -1.19 1.81 0.86; O 2.02 0.36 -1.19; O -1.90 -1.29 0.77; O 1.51 1.02 1.64; H 0.54 -2.28 -1.62; H 0.81 -2.74 0.09; C -1.16 1.74 1.97; Si 2.54 -1.17 -0.73; H -1.68 0.85 2.32; H 0.83 -1.93 2.25; Si -2.76 -1.28 -0.66; Si 0.55 1.97 2.63; O 3.12 -0.88 0.79; Si -1.44 -0.02 -3.13; C -0.08 -1.97 2.86; O 0.12 -0.21 -3.47; Si -1.56 -2.49 1.90; Si 3.12 0.55 1.53; H -0.20 -1.02 3.38"}, "cell 3": {"from_its_crystal_eV": 3.49, "charge_correction_in_that_eV": 0.54, "film's_bonds_changed": {"broken": {"C–H": 1}}, "neighbours_Å": "H 1.76, C 2.16, O 2.25, O 2.31, O 2.34, O 2.72", "guest's_Bader_charge_e": 1.73, "cell's_moment_μB": 2.0, "guest's_Hirshfeld_moment_μB": 1.68, "highest_filled_level": {"over_the_film's_valence_edge_eV": 1.98, "share_on_the_guest": 0.69}, "lowest_empty_level": {"over_the_film's_valence_edge_eV": 3.63, "share_on_the_guest": 0.65}, "atoms_within_3.6_Å_of_the_guest_xyz": "H 0.55 1.43 0.87; C -2.12 0.15 0.35; O 1.05 1.05 -1.68; O 0.16 -1.41 1.82; O 2.05 -1.09 0.29; H -2.13 1.19 -0.02; O -0.61 -2.39 -1.14; H -2.71 -0.47 -0.34; Si 1.81 -1.33 1.94; Si 1.29 -0.08 -2.90; O -0.10 -0.86 -3.13; H 1.88 0.98 2.68; Si -2.75 0.17 2.07; Si 2.09 2.39 -1.42; O 2.42 -1.09 -2.33; Si 2.85 -1.85 -0.96; Si -1.16 -2.27 2.46"}, "cell 4": {"from_its_crystal_eV": 3.51, "charge_correction_in_that_eV": 0.49, "film's_bonds_changed": {"broken": {"C–H": 1}}, "neighbours_Å": "H 1.74, C 2.20, O 2.24, O 2.29, O 2.39", "guest's_Bader_charge_e": 1.66, "cell's_moment_μB": 2.0, "guest's_Hirshfeld_moment_μB": 1.71, "highest_filled_level": {"over_the_film's_valence_edge_eV": 2.04, "share_on_the_guest": 0.71}, "lowest_empty_level": {"over_the_film's_valence_edge_eV": 4.06, "share_on_the_guest": 0.62}, "atoms_within_3.6_Å_of_the_guest_xyz": "H 0.74 -0.80 1.36; C -2.18 -0.05 0.27; O 0.85 -1.19 -1.70; O 1.11 1.99 -0.19; O -0.62 1.70 1.56; H -2.41 -1.03 0.70; H -2.77 0.09 -0.64; Si -2.27 1.33 1.44; O -0.55 -2.94 -0.47; Si 0.50 2.79 1.14; Si 0.03 -2.64 -1.95; O 2.22 0.92 -2.26; Si 2.26 -0.68 -2.48; Si 2.20 2.29 -1.43"}}}, "+2": {"mean_from_its_crystal_eV": {"r²SCAN": 4.51, "r²SCAN+rVV10": 4.32, "PBEsol": 5.19}, "mean_from_the_free_atom_eV": {"r²SCAN": -1.91, "r²SCAN+rVV10": -2.44, "PBEsol": -2.51, "HSE06": -2.24, "DD-PBE0": -2.99}, "r²SCAN_lowest_sites": {"cell 1": {"from_its_crystal_eV": 4.62, "charge_correction_in_that_eV": 2.05, "film's_bonds_changed": "none", "neighbours_Å": "O 2.23, O 2.23, O 2.27, H 2.28, O 2.30, H 2.45", "guest's_Bader_charge_e": 1.56, "cell's_moment_μB": 3.0, "guest's_Hirshfeld_moment_μB": 2.5, "highest_filled_level": {"over_the_film's_valence_edge_eV": 0.31, "share_on_the_guest": 0.72}, "lowest_empty_level": {"over_the_film's_valence_edge_eV": 2.3, "share_on_the_guest": 0.7}, "atoms_within_3.6_Å_of_the_guest_xyz": "O -0.56 -0.86 1.97; O -1.45 0.28 -1.67; O -0.56 -1.93 -1.05; H -0.37 2.08 0.85; O 1.69 -1.11 1.09; H 1.34 2.05 0.14; C 0.68 2.42 0.94; Si -1.09 -1.18 -2.45; Si 0.65 -2.02 2.01; H 1.09 2.13 1.91; O -3.04 -0.49 1.41; Si -2.05 -0.51 2.67; O 0.13 -3.25 1.10; Si -1.87 1.75 -2.33; O -0.52 2.60 -2.26; O 0.18 -0.85 -3.37; Si -0.06 -3.47 -0.51; H 3.37 0.86 -0.55"}, "cell 2": {"from_its_crystal_eV": 4.37, "charge_correction_in_that_eV": 2.02, "film's_bonds_changed": "none", "neighbours_Å": "O 2.25, O 2.26, O 2.29, O 2.31, O 2.35, O 2.37", "guest's_Bader_charge_e": 1.56, "cell's_moment_μB": 3.0, "guest's_Hirshfeld_moment_μB": 2.44, "highest_filled_level": {"over_the_film's_valence_edge_eV": 0.98, "share_on_the_guest": 0.76}, "lowest_empty_level": {"over_the_film's_valence_edge_eV": 3.62, "share_on_the_guest": 0.64}, "atoms_within_3.6_Å_of_the_guest_xyz": "O -2.11 0.71 -0.31; O -0.56 1.61 1.48; O 1.41 0.79 -1.63; O -0.19 -1.04 -2.05; O 2.27 0.07 0.62; O -0.91 -1.31 1.76; Si -2.20 1.50 1.17; Si 2.76 1.01 -0.68; Si 1.02 -0.27 -2.85; Si 0.34 -2.39 2.13; O 0.77 -3.07 0.73; Si 2.38 -0.10 2.28; O 1.57 -1.44 2.64; Si -1.38 -2.21 -2.25; Si -3.34 -0.13 -1.09; O -2.71 -1.48 -1.69; O 1.64 1.21 2.88; Si 0.26 2.05 2.90"}, "cell 3": {"from_its_crystal_eV": 4.57, "charge_correction_in_that_eV": 2.0, "film's_bonds_changed": "none", "neighbours_Å": "O 2.24, O 2.32, O 2.36, O 2.38, O 2.40, O 2.41", "guest's_Bader_charge_e": 1.56, "cell's_moment_μB": 3.0, "guest's_Hirshfeld_moment_μB": 2.5, "highest_filled_level": {"over_the_film's_valence_edge_eV": 0.49, "share_on_the_guest": 0.78}, "lowest_empty_level": {"over_the_film's_valence_edge_eV": 3.19, "share_on_the_guest": 0.7}, "atoms_within_3.6_Å_of_the_guest_xyz": "O -0.65 0.84 -1.97; O -1.81 0.59 1.33; O 1.35 -0.59 -1.84; O 1.00 2.16 0.12; O 0.17 -1.67 1.71; O -1.80 -1.59 0.12; Si -2.86 -0.34 0.44; Si 0.81 0.68 -2.79; Si -0.96 -2.69 1.02; O -3.06 0.40 -0.98; Si -1.35 1.25 2.81; Si 1.04 2.74 1.70; Si -2.29 0.99 -2.30; O -0.43 2.50 2.36; H 2.32 0.81 2.53; O 1.69 1.97 -2.40; O -0.40 0.14 3.52"}, "cell 4": {"from_its_crystal_eV": 4.49, "charge_correction_in_that_eV": 1.95, "film's_bonds_changed": "none", "neighbours_Å": "H 2.17, O 2.23, O 2.26, O 2.28, O 2.45, O 2.46", "guest's_Bader_charge_e": 1.57, "cell's_moment_μB": 3.0, "guest's_Hirshfeld_moment_μB": 2.44, "highest_filled_level": {"over_the_film's_valence_edge_eV": 0.52, "share_on_the_guest": 0.75}, "lowest_empty_level": {"over_the_film's_valence_edge_eV": 2.95, "share_on_the_guest": 0.68}, "atoms_within_3.6_Å_of_the_guest_xyz": "H 1.75 1.24 0.35; O -0.95 0.75 1.87; O 1.44 -0.88 -1.50; O 0.94 -1.96 0.69; O -1.67 -1.69 -0.58; O -0.04 2.10 -1.28; C 1.79 1.28 1.46; Si 2.15 -1.93 -0.43; H 2.35 0.42 1.81; Si 0.32 1.60 2.56; Si -0.76 1.64 -2.72; Si 0.74 -1.03 -3.01; O 0.09 0.41 -3.32; O -2.23 1.16 -2.29; O -2.69 -1.14 1.79; Si -2.36 -2.38 0.81; Si -2.51 0.36 2.37; Si 0.36 -3.01 1.88; O -0.39 -2.15 -2.84"}}}}, "doubts": ["The cells are too small for a higher charge, which may be stabler.", "Some of these results are doubtful; see the notes after them."], "notes_on_the_results": {"doubts": ["At charge 0, the cells' sites rank quite differently in PBEsol and DD-PBE0 than in r²SCAN, so the mean there is probably too high, and its levels unsure."]}, "run_times": ["the guest's starting places, by geometry alone, 4 runs: 13 to 18 s each on 4 vCPUs (AMD EPYC 9755).", "relaxations with a learned potential, and not DFT, 24 runs (145 atoms): 4 to 42 s each on one shared H100.", "relaxations at each charge, in r²SCAN at the searches' cutoff, in our DFT code, 4 runs (145 atoms): 182 to 208 s each on one H100.", "single points in r²SCAN, then r²SCAN+rVV10, then PBEsol, with the search for lower states, in our DFT code, 16 runs (144 to 145 atoms): 49 to 492 s each on 8 vCPUs (AMD EPYC, AMD EPYC 9755).", "single points in HSE06, then DD-PBE0, with the search for lower states, in our DFT code, 4 runs (144 atoms): 18 to 22 s each on one H200.", "relaxations at each charge, in r²SCAN at the searches' cutoff, in our DFT code, 3 runs (145 atoms): 760 to 2,138 s each on 4 vCPUs (AMD EPYC 9755).", "single points in HSE06, then DD-PBE0, with the search for lower states, in our DFT code, 12 runs (145 atoms): 32 to 78 s each on one H100.", "relaxations of the film with the guest taken out, in r²SCAN at the searches' cutoff, in our DFT code, 4 runs (144 atoms): 395 to 666 s each on 4 vCPUs (AMD EPYC 9755).", "single points in r²SCAN, with the search for lower states, in our DFT code (144 atoms): 57 s on 8 vCPUs (AMD EPYC 9755).", "the free atom in r²SCAN, in our DFT code (1 atoms): 62 s on 8 vCPUs (AMD EPYC).", "the free atom in r²SCAN+rVV10, in our DFT code (1 atoms): 88 s on 8 vCPUs (AMD EPYC).", "the free atom in PBEsol, in our DFT code (1 atoms): 135 s on 8 vCPUs (AMD EPYC).", "the free atom in HSE06, in our DFT code (1 atoms): 79 s on 8 vCPUs (AMD EPYC).", "the free atom in DD-PBE0, in our DFT code (1 atoms): 184 s on 8 vCPUs (AMD EPYC 9755).", "the guest's own crystal, relaxed in r²SCAN, in our DFT code (1 atoms): 11 s on 8 vCPUs (AMD EPYC).", "the guest's own crystal, relaxed in r²SCAN+rVV10, in our DFT code (1 atoms): 13 s on 8 vCPUs (AMD EPYC).", "the guest's own crystal, relaxed in PBEsol, in our DFT code (1 atoms): 10 s on 8 vCPUs (AMD EPYC)."]}